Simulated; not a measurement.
{"formula": "CsLuFeS3", "space_group": "Cmcm", "property": "band gap", "method": {"name": "HSE06, without phonons or spin–orbit coupling", "program": "dft", "known_error": "In our tests on 44 magnetic insulators of 3d metals, HSE06 missed the measured gap, mostly an edge of absorption, by 0.7 eV on average, and was usually too wide."}, "notes": ["Whether the gap is direct is judged in the zone of the magnetic cell, which is twice as large as the crystal's primitive cell and folds its bands.", "HSE06 can open a false gap in a magnetic chalcogenide, pnictide or intermetallic compound of V, Cr, Fe, Co or Ni that is really a metal, or make a real gap far too wide: in one of our tests three times the measured one.", "The remaining notes are on the crystal's structure and ground state.", "r²SCAN's large moments can open a gap in a chalcogenide or pnictide of Fe, Co or Ni that is really a metal, as FeSe is, though a real gap may also be over twice as wide.", "r²SCAN+rVV10 can choose the wrong magnetic order, or give one to a crystal that really has none.", "r²SCAN puts the magnetic metals Cr, Fe and Co too low in energy beside many of their compounds, so this crystal's energy above the hull may be too high."], "structure": {"cell": {"a": 3.919, "b": 15.396, "c": 10.202}, "sites": [["Cs", "4c", 0, 0.2589, 0.25], ["Lu", "4a", 0, 0, 0], ["Fe", "4c", 0, 0.531, 0.25], ["S", "4c", 0, 0.9462, 0.25], ["S", "8f", 0, 0.3878, 0.5605]], "relaxed_in": "r²SCAN+rVV10", "starting_structure": "a calculated one from the Open Quantum Materials Database"}, "values": {"band_gap_eV": 2.03, "gap_type": "direct", "least_direct_gap_eV": 2.03}, "ground_state": {"method": "r²SCAN+rVV10", "program": "dft", "energy_above_hull_meV_per_atom": 25, "band_gap_eV": 0.24, "magnetic_order": "antiferromagnetic"}, "run_times": {"this_property": ["HSE06 single point with band energies (24 atoms, 12 k-points, bands at 8 k-points, spin-polarised): 60 s on 32 vCPUs (Intel Xeon)."]}}